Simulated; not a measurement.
{"formula": "Hf2MnRh", "space_group": "P4/mmm", "property": "plasma frequency and Fermi velocity", "method": {"name": "r²SCAN", "program": "The DFT code and BoltzTraP2 26.3.1", "known_error": "In our tests on 28 metals, its plasma frequencies missed the measured ones by 13% in the median and were mostly too high, most of all in the magnets Fe and FeSn, at 1.7 and 2.6 times the measured."}, "notes": ["BoltzTraP2 interpolated the bands from 294 irreducible k-points. The sums over the Fermi surface are at 300 K, without spin–orbit coupling. The plasma frequency is Drude's, unscreened. All electrons are taken to have one mean free path λ, which isn't calculated. Correlations that make electrons heavier are left out."], "caution": "The crystal's structure or ground state is in some doubt; see the notes after the results.", "values": {"plasma_frequency_eV": 4.37, "rms_fermi_velocity_1e5_m_per_s": 6.22, "resistivity_times_mean_free_path_1e-16_ohm_m2": 16.7, "lowest_plasma_frequency_eV": 3.75, "highest_plasma_frequency_eV": 5.39, "resistivity_times_mean_free_path_along_best_axis_1e-16_ohm_m2": 11.2, "resistivity_times_mean_free_path_along_worst_axis_1e-16_ohm_m2": 22.2}, "structure": {"cell": {"a": 4.498, "c": 3.237}, "sites": [["Hf", "2e", 0, 0.5, 0.5], ["Mn", "1a", 0, 0, 0], ["Rh", "1c", 0.5, 0.5, 0]], "relaxed_in": "r²SCAN", "starting_structure": "a calculated one from the Open Quantum Materials Database"}, "ground_state": {"method": "r²SCAN", "program": "dft", "energy_above_hull_meV_per_atom": 59, "magnetic_order": "none"}, "notes_on_the_results": {"notes": ["The plasma frequency is 3.75 eV in the ab plane and 5.39 along c, with a root mean square of 4.37. On their own k-mesh, these sums have 0.31 states per eV and atom at the Fermi level.", "The resistivity times λ is 22.2 × 10⁻¹⁶ Ω m² in the ab plane and 11.2 along c, with a harmonic mean of 16.7.", "The remaining notes are on the crystal's structure and ground state.", "Another structure of this formula, one from OQMD in space group P4/mmm too but with its atoms arranged differently, lies 55 meV per atom below the crystal."]}, "run_times": {"this_property": ["r²SCAN single point with band energies, 3 runs (4 atoms, 648 k-points): from 10 s (bands at 120 k-points) to 27 s (bands at 320 k-points) on 4 vCPUs (Intel Xeon), summing to 58 s.", "BoltzTraP2, band interpolation and Boltzmann transport, 2 runs (4 atoms, 5 bands): 6 s (120 irreducible k-points) and 6 s (294 irreducible k-points) on 4 vCPUs (AMD EPYC).", "Together these used 4.7 vCPU-minutes."]}}